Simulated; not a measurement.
{"material": "amorphous PYO₄ on InGaAs₂", "family": "amorphous insulators on silicon, germanium and other cubic channels", "design": {"channel": "InGaAs2", "host": "P", "guest": "Y", "share": 0.5, "nitrogen": 0}, "what": "one cell of amorphous PYO₄", "formula": "Y17O68P17", "method": "Quenched from the melt with the learned potential PET-MAD, which also gave the vibrations, and relaxed with its cell in r²SCAN (our DFT code). The gap with vibrations is from one snapshot, so its difference from the gap at rest is noisy. A gap is at Γ. It passes over one filled level for every 20 anions, and up to as many empty ones that are spread over fewer than ten atoms. The optical permittivity is from r²SCAN in VASP.", "check_against_measurements": {"summary": "This method failed its check, against internal photoemission from one group on 12 channels and photoemission from seven groups on silicon. Between channels, a change in the insulator's conduction edge over the channel's valence edge was 0.68 eV off (root mean square), where 0.5 was allowed and predicting no change gives 0.70. A change of insulator was 0.69 eV off for electrons, against 0.64, and 0.87 for holes, against 0.92. Without silica, both were about twice as far off as predicting no change. Against internal photoemission, the conduction edges of insulators other than silica lay 0.5 eV too low on silicon, on average, and 0.5 eV too high on germanium. Barriers for holes were 0.7 eV too high on average, and Al₂O₃'s and HfO₂'s on silicon 0.9 to 2.3 eV too high. Nine of the alloy channels weren't compared, SiGe among them. The channel's gap, which the barrier for electrons subtracts, is unchecked, as are the density, the permittivity and the bonds.", "properties": {}}, "caveats": ["By our own rule, a cell is partly crystallised if its cations' strongest Bragg peak is over half a perfect crystal's. Glassy ones have 0.15 to 0.4 of it, and some lie between.", "The hybrid's gaps of these glasses can miss those of real films by about 2 eV either way. Silica's is 9.9 eV against a measured 8.9 (Afanas'ev and Stesmans, 2000)."], "quench_ps": 13.8, "partly_crystallised": false, "density_g_cm3": 3.502, "optical_permittivity_zz": 2.699, "gap_ev": {"r2scan": 5.396, "hse06": 6.5, "dielectric_dependent_pbe0": 8.441, "dielectric_dependent_pbe0_with_vibrations": 8.298}, "cations": {"P": {"anions_around": 4.0, "median_bond_angstrom": 1.538}, "Y": {"anions_around": 6.647, "median_bond_angstrom": 2.326}}, "largest_force_left_ev_angstrom": 0.02, "structure_from_learned_potential": {"lattice_angstrom": [[11.473, 0.0, 0.0], [0.0, 11.473, 0.0], [0.0, 0.0, 11.473]], "sites_fractional": [["P", 0.8847, 0.5735, 0.9334], ["O", 0.3548, 0.6934, 0.3813], ["Y", 0.8879, 0.9392, 0.5797], ["O", 0.6421, 0.3623, 0.7641], ["Y", 0.122, 0.555, 0.7801], ["O", 0.7626, 0.5217, 0.9344], ["O", 0.3091, 0.2663, 0.3091], ["Y", 0.4257, 0.7082, 0.5792], ["O", 0.4282, 0.7437, 0.9792], ["O", 0.641, 0.7534, 0.3546], ["O", 0.4883, 0.4924, 0.9128], ["P", 0.6829, 0.2779, 0.1303], ["O", 0.5157, 0.9238, 0.2898], ["O", 0.9616, 0.4738, 0.8806], ["O", 0.5978, 0.5432, 0.3636], ["Y", 0.8099, 0.3389, 0.8628], ["Y", 0.1343, 0.9275, 0.8321], ["Y", 0.7195, 0.1359, 0.3798], ["P", 0.5125, 0.7798, 0.8845], ["P", 0.3676, 0.4177, 0.6415], ["O", 0.7069, 0.1606, 0.1844], ["O", 0.9735, 0.6014, 0.647], ["O", 0.9762, 0.2147, 0.8681], ["O", 0.9235, 0.0525, 0.9996], ["O", 0.1326, 0.2022, 0.4109], ["O", 0.1446, 0.8686, 0.3489], ["O", 0.7797, 0.1411, 0.8526], ["O", 0.8302, 0.7738, 0.6598], ["O", 0.157, 0.4043, 0.0996], ["P", 0.6851, 0.313, 0.639], ["O", 0.5263, 0.9171, 0.8748], ["Y", 0.3273, 0.9055, 0.3721], ["Y", 0.5993, 0.5701, 0.783], ["P", 0.4293, 0.008, 0.828], ["O", 0.3699, 0.5131, 0.2452], ["O", 0.3154, 0.9456, 0.8511], ["O", 0.6096, 0.6619, 0.5488], ["P", 0.6646, 0.6343, 0.4306], ["P", 0.8987, 0.3397, 0.2423], ["O", 0.4047, 0.3125, 0.7189], ["P", 0.2482, 0.1569, 0.3588], ["O", 0.7946, 0.6154, 0.4344], ["O", 0.2285, 0.0646, 0.2631], ["P", 0.1612, 0.7956, 0.6056], ["O", 0.9923, 0.2488, 0.211], ["O", 0.2809, 0.8446, 0.5661], ["O", 0.1753, 0.7459, 0.733], ["O", 0.8713, 0.1066, 0.5028], ["Y", 0.0677, 0.0548, 0.1304], ["Y", 0.4576, 0.1724, 0.573], ["O", 0.0409, 0.4236, 0.4575], ["O", 0.8058, 0.3492, 0.1385], ["O", 0.1083, 0.8926, 0.0177], ["O", 0.3726, 0.3642, 0.5179], ["O", 0.835, 0.3008, 0.354], ["Y", 0.1417, 0.3802, 0.3002], ["O", 0.6901, 0.9501, 0.4319], ["O", 0.1819, 0.189, 0.0468], ["O", 0.468, 0.7343, 0.7631], ["Y", 0.4937, 0.303, 0.8979], ["P", 0.8638, 0.6543, 0.7008], ["O", 0.6432, 0.1867, 0.632], ["O", 0.6649, 0.282, 0.9975], ["O", 0.4485, 0.0283, 0.6988], ["O", 0.3378, 0.3459, 0.0059], ["O", 0.5486, 0.2025, 0.4098], ["O", 0.9319, 0.6261, 0.0422], ["O", 0.1282, 0.6989, 0.5242], ["Y", 0.099, 0.7159, 0.0823], ["O", 0.0776, 0.8998, 0.6264], ["P", 0.0997, 0.2353, 0.8055], ["P", 0.2098, 0.3138, 0.0206], ["O", 0.6328, 0.728, 0.896], ["P", 0.5876, 0.8756, 0.3896], ["O", 0.4475, 0.1175, 0.8988], ["P", 0.2955, 0.6176, 0.2879], ["O", 0.82, 0.3171, 0.658], ["O", 0.7704, 0.5633, 0.7028], ["O", 0.9433, 0.8304, 0.435], ["Y", 0.9874, 0.6014, 0.4261], ["O", 0.0738, 0.2942, 0.6922], ["O", 0.6384, 0.3859, 0.5415], ["Y", 0.9696, 0.269, 0.5261], ["O", 0.9011, 0.676, 0.8379], ["O", 0.5865, 0.3456, 0.1886], ["O", 0.4961, 0.8625, 0.4886], ["O", 0.1636, 0.1227, 0.8032], ["O", 0.9675, 0.9505, 0.2524], ["O", 0.3203, 0.091, 0.4528], ["O", 0.1788, 0.5678, 0.331], ["P", 0.0151, 0.8488, 0.3237], ["O", 0.9555, 0.4586, 0.2512], ["O", 0.0063, 0.7306, 0.2583], ["P", 0.8961, 0.089, 0.8773], ["O", 0.4529, 0.5209, 0.6495], ["O", 0.2491, 0.4659, 0.6754], ["O", 0.9426, 0.006, 0.7843], ["Y", 0.5003, 0.3795, 0.3585], ["O", 0.1922, 0.6086, 0.9469], ["O", 0.1583, 0.3327, 0.8856], ["Y", 0.3606, 0.566, 0.0283], ["O", 0.2723, 0.6916, 0.1768]]}, "structure_after_r2scan": {"lattice_angstrom": [[11.885, 0.093, 0.082], [0.093, 11.06, -0.251], [0.082, -0.251, 11.284]], "sites_fractional": [["P", 0.8936, 0.5767, 0.9468], ["O", 0.3628, 0.6857, 0.3847], ["Y", 0.9006, 0.9446, 0.6131], ["O", 0.6533, 0.337, 0.7803], ["Y", 0.1254, 0.5532, 0.7735], ["O", 0.7841, 0.5118, 0.9605], ["O", 0.2981, 0.2699, 0.2934], ["Y", 0.4197, 0.7273, 0.5814], ["O", 0.4532, 0.755, 0.9874], ["O", 0.6189, 0.7344, 0.3489], ["O", 0.4916, 0.4999, 0.8987], ["P", 0.6854, 0.273, 0.1287], ["O", 0.4923, 0.8917, 0.2618], ["O", 0.9718, 0.482, 0.8766], ["O", 0.5908, 0.5166, 0.3704], ["Y", 0.8275, 0.3375, 0.8554], ["Y", 0.1602, 0.9181, 0.8379], ["Y", 0.7213, 0.1348, 0.3934], ["P", 0.527, 0.7789, 0.8808], ["P", 0.3632, 0.4099, 0.6364], ["O", 0.7114, 0.1626, 0.1959], ["O", 0.9692, 0.6176, 0.6612], ["O", 0.9915, 0.2023, 0.8996], ["O", 0.9018, 0.0518, 0.0204], ["O", 0.1278, 0.1967, 0.3898], ["O", 0.132, 0.8885, 0.3707], ["O", 0.8106, 0.1261, 0.8259], ["O", 0.8183, 0.7809, 0.6753], ["O", 0.156, 0.4286, 0.0986], ["P", 0.6872, 0.3099, 0.6449], ["O", 0.542, 0.9209, 0.8703], ["Y", 0.3167, 0.8943, 0.3507], ["Y", 0.591, 0.5564, 0.7431], ["P", 0.4437, 0.0111, 0.8285], ["O", 0.3884, 0.5286, 0.2122], ["O", 0.3344, 0.9485, 0.8557], ["O", 0.5972, 0.6599, 0.5528], ["P", 0.6497, 0.6221, 0.4306], ["P", 0.8809, 0.3517, 0.2559], ["O", 0.422, 0.3152, 0.7132], ["P", 0.2461, 0.1545, 0.3423], ["O", 0.776, 0.6099, 0.4356], ["O", 0.2325, 0.0544, 0.2446], ["P", 0.1632, 0.7923, 0.5943], ["O", 0.9684, 0.2596, 0.2027], ["O", 0.2731, 0.8495, 0.5497], ["O", 0.1963, 0.7379, 0.7169], ["O", 0.8751, 0.0969, 0.5095], ["Y", 0.0571, 0.0644, 0.1369], ["Y", 0.461, 0.1664, 0.5597], ["O", 0.0366, 0.4281, 0.4618], ["O", 0.7763, 0.372, 0.173], ["O", 0.1117, 0.9028, 0.0233], ["O", 0.3733, 0.3515, 0.5094], ["O", 0.8358, 0.3045, 0.3734], ["Y", 0.1229, 0.3806, 0.2934], ["O", 0.6669, 0.9496, 0.3863], ["O", 0.1799, 0.2036, 0.0609], ["O", 0.4667, 0.7346, 0.7652], ["Y", 0.5124, 0.3109, 0.9235], ["P", 0.8576, 0.6618, 0.7208], ["O", 0.6527, 0.1831, 0.6012], ["O", 0.7012, 0.2662, 0.9942], ["O", 0.4587, 0.0271, 0.6963], ["O", 0.3339, 0.3563, 0.0012], ["O", 0.5482, 0.2085, 0.396], ["O", 0.9463, 0.6319, 0.0548], ["O", 0.1226, 0.6922, 0.5138], ["Y", 0.1039, 0.7225, 0.0908], ["O", 0.0824, 0.8967, 0.6348], ["P", 0.0973, 0.2294, 0.8148], ["P", 0.2107, 0.3274, 0.0225], ["O", 0.64, 0.7166, 0.8738], ["P", 0.5679, 0.8679, 0.365], ["O", 0.4605, 0.1264, 0.9017], ["P", 0.3069, 0.6171, 0.2812], ["O", 0.8177, 0.3163, 0.6507], ["O", 0.7756, 0.5597, 0.7184], ["O", 0.9362, 0.836, 0.4476], ["Y", 0.9631, 0.6081, 0.4362], ["O", 0.0476, 0.285, 0.7078], ["O", 0.6302, 0.4087, 0.5809], ["Y", 0.969, 0.2655, 0.5257], ["O", 0.8888, 0.688, 0.8587], ["O", 0.5657, 0.3258, 0.1478], ["O", 0.4866, 0.8778, 0.4749], ["O", 0.1684, 0.1185, 0.7965], ["O", 0.9658, 0.9509, 0.2574], ["O", 0.3187, 0.095, 0.4371], ["O", 0.2049, 0.5504, 0.3235], ["P", 0.0123, 0.8554, 0.3382], ["O", 0.9385, 0.4729, 0.2662], ["O", 0.0162, 0.7277, 0.2743], ["P", 0.908, 0.0761, 0.8919], ["O", 0.4223, 0.5324, 0.6394], ["O", 0.2416, 0.4345, 0.6756], ["O", 0.9712, 0.9816, 0.8134], ["Y", 0.4757, 0.3678, 0.3285], ["O", 0.1971, 0.6286, 0.9388], ["O", 0.1576, 0.3351, 0.8871], ["Y", 0.3672, 0.5847, 0.0131], ["O", 0.2718, 0.7143, 0.1911]]}, "run_times": ["r²SCAN and HSE06 on the channel's crystal in our DFT code (8 atoms): 279 s on 16 vCPUs (AMD EPYC).", "melt, quench and vibrations of the glass with PET-MAD, 6 runs (102 atoms): 1,425 to 1,885 s each on 4 vCPUs (Intel Xeon).", "r²SCAN relaxation of the glass in our DFT code, 6 runs (102 atoms): 264 to 601 s each on 16 vCPUs (AMD EPYC, Intel Xeon).", "levels of the glass in our DFT code, once with HSE06 and twice with dielectric-dependent PBE0, 6 runs (102 atoms): 169 to 308 s each on 16 vCPUs (AMD EPYC).", "melt and quench of the insulator on the channel with PET-MAD, 10 runs (244 atoms): 565 to 1,454 s each on 16 vCPUs (AMD EPYC, Intel Xeon).", "r²SCAN relaxation of the stack in our DFT code, 10 runs (244 atoms): 265 to 715 s each on 16 vCPUs (AMD EPYC, Intel Xeon)."]}